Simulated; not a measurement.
{"formula": "CeNi2P2", "space_group": "I4/mmm", "property": "a calculation that gave no result", "of": {"calculation": "magnetocrystalline anisotropy", "settings": {"functional": "r2SCAN", "self-consistent": false}}, "method": {"name": "magnetocrystalline anisotropy, for the crystal as relaxed in r²SCAN", "program": "dft"}, "notes": ["The remaining notes are on the crystal's structure and ground state.", "A real form can lie above another if it is made at high pressure or temperature. DFT can also misrank two forms, as r²SCAN puts rutile above anatase, and hcp Co above bcc.", "r²SCAN leaves the 4f electron of trivalent Ce at the Fermi level, which can make an insulator a metal. A partly filled 4f shell has several states in r²SCAN, and a calculation can end in one that is up to 0.1 eV per atom above the lowest.", "r²SCAN can give a metal moments that are too large, or that the real one lacks, and can choose the wrong order."], "caution": "The crystal's structure or ground state is in some doubt; see the notes after the results.", "structure": {"cell": {"a": 3.906, "c": 9.677}, "sites": [["Ce", "2a", 0, 0, 0], ["Ni", "4d", 0, 0.5, 0.25], ["P", "4e", 0, 0, 0.37]], "relaxed_in": "r²SCAN", "starting_structure": "a calculated one from the Materials Project"}, "ground_state": {"method": "r²SCAN", "program": "dft", "energy_above_hull_meV_per_atom": 35, "magnetic_order": "antiferromagnetic"}, "notes_on_the_results": {"notes": ["The anisotropy is not settled, since the spins' response to spin–orbit coupling could not be solved.", "The remaining notes are on the crystal's structure and ground state.", "The crystal lies 35 meV per atom above another structure of this formula, one built by analogy with a form of ThNi₂P₂, in space group Pnma."]}, "run_times": {"this_calculation": ["r²SCAN single point with force-theorem magnetic anisotropy, stopped by an error (10 atoms, 300 k-points, spin-polarised): 56 s on 16 vCPUs (AMD EPYC)."]}}